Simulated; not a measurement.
{"formula": "Ni2Pd4Zn", "space_group": "C2/m", "property": "orbital make-up of the electronic states", "method": {"name": "r²SCAN, with Löwdin's projections of the states", "program": "our DFT code", "known_error": "In our tests on 61 crystals, our DFT code and VASP agreed within 0.05 eV on a centre and 1 point on a share nine times in ten, but another choice of orbitals often changes a share by 10 to 60% of itself, and typically moves a centre by 0.1 eV, or by 0.3 for an early metal's d and 0.7 for a metal's p."}, "notes": ["Our DFT code projects the states on free atoms' orbitals, made orthogonal by Löwdin's method, and our own script averages over energy, so counts and shares are approximate.", "A shell's centre is the mean energy of the middle 80% of its filled states, over all its element's atoms, and its marks are the means around their 10% and 90% points. Its count includes its share of the bonds, so a formally empty shell has one too.", "In our tests against measurement (in arXiv:1505.05245 and arXiv:2007.11150), r²SCAN put the d states of Zn and Cd 1.6 to 3.2 eV too high.", "Energies are from the Fermi level, and states are counted down to −12 eV, or −17 for Zn 3d. A shell may have gaps between its marks, so its centre is a mean and needn't be a level. Weight in a distant band can pull a mark far out, and the centre too.", "Densities of states are of both spins, and are converged to about 5%, except beside narrow peaks and in dips. Those at the Fermi level are averaged over about 0.1 eV, so beside a steep edge they take in its tail.", "The rest of the states lies in shells that aren't named, such as most elements' outer s, or in no orbital, as between the atoms. Most metals' empty p shells aren't projected on, so their neighbours' counts and shares take in part of that weight.", "The remaining notes are on the crystal's structure and ground state.", "r²SCAN can give a metal moments that are too large, or that the real one lacks, and can choose the wrong order."], "values": {"filled_shells": {"Ni 3d": {"electrons_per_atom": 8.7, "centre_eV": -1.88, "lower_mark_eV": -3.9, "upper_mark_eV": -0.5}, "Pd 4d": {"electrons_per_atom": 9.4, "centre_eV": -2.91, "lower_mark_eV": -4.9, "upper_mark_eV": -0.9}, "Zn 3d": {"electrons_per_atom": 10.0, "centre_eV": -7.13, "lower_mark_eV": -7.2, "upper_mark_eV": -6.4}}, "states_at_the_fermi_level_per_eV_per_atom": 0.83, "mean_states_per_eV_per_atom_in_ranges_from_the_fermi_level": {"−1.5 to 0 eV": 1.57, "−0.3 to 0 eV": 1.01, "0 to 0.3 eV": 0.73, "0 to 1.5 eV": 0.46}, "shares_at_the_fermi_level_percent": {"Ni 3d": 49, "Pd 4d": 38, "the rest": 13}, "states_at_the_fermi_level_per_eV_per_atom_of_its_element": {"Ni 3d": 1.43, "Pd 4d": 0.55, "Zn 3d": 0.01}}, "structure": {"cell": {"a": 8.703, "b": 3.606, "c": 6.125, "beta": 98.36}, "sites": [["Ni", "4i", 0.1466, 0, 0.4354], ["Pd", "4i", 0.295, 0, 0.8495], ["Pd", "4i", 0.4273, 0, 0.2953], ["Zn", "2a", 0, 0, 0]], "relaxed_in": "r²SCAN", "starting_structure": "a calculated one from the Alexandria database"}, "ground_state": {"method": "r²SCAN", "program": "our DFT code", "energy_above_hull_meV_per_atom": 75, "magnetic_order": "ferromagnetic"}, "notes_on_the_results": {"notes": ["Within 1.5 eV of the Fermi level the density of states, per eV and atom and averaged over about 0.1 eV, is highest (2.31) at the lower end of that range. Within 1.5 eV of the Fermi level it is lowest (0.29) at the upper end of that range."]}, "run_times": {"this_property": ["Our DFT code, r²SCAN single point with density of states (7 atoms, 726 k-points, 4,400-point k-mesh for the density of states, spin-polarised): 1.8 min on 16 vCPUs (AMD EPYC)."]}}